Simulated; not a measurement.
{"formula": "La3YO6", "space_group": "R-3", "property": "point defect", "of": {"defect": "Mg on La's site"}, "method": {"name": "HSE06 supercell at one k-point, with the atoms held where r²SCAN left them after a search in PBEsol, and corrected for its size", "program": "VASP 6.6.1, with our DFT code for the band gap and the permittivities, and pydefect 0.10.1 for the correction", "known_error": "Only two deep acceptors' levels were checked, which were 0.06 and 0.13 eV deeper than measured; it binds localised holes less deeply than our study in r²SCAN, by up to 2 eV in the widest gaps."}, "notes": ["Charges from +3 to −1 were calculated, in a supercell of 60 atoms whose images lie 10.1 Å apart. There, at one mean-value k-point, away from Γ, VASP relaxed 17 defect structures with PBEsol, and then, with r²SCAN, the best at each charge that the defect held. A relaxation stops, often at its first step in the second functional, once it is predicted to gain under 4 meV more in the first or 8 meV in the second, and that gain is counted. One that runs out of steps may have up to 50 meV left. The size correction (after Kumagai and Oba) uses a static permittivity of 14.9 to 16.6 by axis.", "This Mg has no valence electron left to give once the defect's charge is −1, so at +1 the further holes are on the host's atoms. Only the nearest neighbours are listed, so longer bonds may be left out.", "The remaining notes are on the crystal's structure and ground state.", "The gap in r²SCAN is typically 20 to 30% too narrow, by our tests."], "caution": "Some of these results are doubtful; see the notes after them.", "values": {"host_band_gap_eV": 5.38, "stable_charges": [2, 1, -1], "transition_levels": [{"charges": "+2/+1", "above_valence_band_eV": 0.63, "below_conduction_band_eV": 4.75}, {"charges": "+1/-1", "above_valence_band_eV": 1.23, "below_conduction_band_eV": 4.15}]}, "structure": {"cell": {"a": 10.145, "c": 11.787}, "sites": [["La", "18f", 0.0384, 0.2661, 0.2089], ["Y", "3a", 0, 0, 0], ["Y", "3b", 0, 0, 0.5], ["O", "18f", 0.0274, 0.1845, 0.8776], ["O", "18f", 0.0303, 0.2121, 0.4056]], "relaxed_in": "r²SCAN", "starting_structure": "a calculated one from the Alexandria database"}, "ground_state": {"method": "r²SCAN", "program": "our DFT code", "energy_above_hull_meV_per_atom": 4, "magnetic_order": "none"}, "notes_on_the_results": {"notes": ["VASP then ran HSE06 on five of the defect's structures and on the perfect cell, with the atoms held. Those are the states that were stable in r²SCAN or might become so, and the hybrid hasn't tested any other charge. The valence-band top is the perfect cell's highest level, moved by r²SCAN's step from its k-point to the true top, and the gap of 5.4 eV is HSE06's by our DFT code.", "As the Fermi level rises through the gap, the defect's charge goes from +2 to +1, then −1. (+2/+1) lies 0.63 eV above the valence-band top and 4.75 eV below the conduction-band bottom. (+1/−1) lies 1.23 eV above the valence-band top and 4.15 eV below the conduction-band bottom. It takes more than one electron at once (negative U), and there the charge 0 lies 0.49 eV higher.", "Counting from the valence-band top, the study from r²SCAN's energies, in the same gap, has (+2/+1) at 0.87 eV; (+1/0) at 1.00 eV; (0/−1) at 1.15 eV. That study's energy at a charge of 0 isn't plain r²SCAN's, whose self-interaction tends to spread a carrier. The trapped hole's energy is taken from its orbital, as calculated in the same structure without that carrier.", "At a charge of −1, it has 3 O at 1.97 to 2.03 Å, where La had 6 O at 2.37 to 2.52 Å (of which 3 O are now 2.91 to 3.34 Å away), and lies 0.6 Å off the site. At a charge of +1, it has 4 O at 1.98 to 2.05 Å, where La had 6 O at 2.37 to 2.52 Å (of which 2 O are now 2.83 to 3.00 Å away), and lies 0.6 Å off the site, and one O atom has moved 1.6 Å off its site, and two O have formed a bond of 1.52 Å. At a charge of +2, with one unpaired electron and 92% of the atoms' spin on three O, it has 5 O at 2.03 to 2.65 Å, where La had 6 O at 2.37 to 2.52 Å (of which 1 O is now 2.91 Å away), and lies 0.7 Å off the site, and one O atom has moved 1.8 Å off its site, and two O have formed a bond of 1.42 Å.", "At a charge of +2, HSE06 leaves a force of 1.5 eV/Å, net of any in the perfect cell, on an atom, so that state might gain up to some tenths of an eV by relaxing. With self-interaction taken out, the study in r²SCAN traps a hole 1.15 eV from the valence-band top, at a charge of 0. Methods can differ by half an eV or more on such a carrier, even on one structure.", "Much of the conduction-band bottom lies on La, whose 4f levels r²SCAN misplaces, so the defect's levels are less sure than usual.", "HSE06 often makes so wide a gap too narrow, by a few tenths of an eV or, in the widest, by over 2 eV, so levels may lie further from one edge or both than is given, and one just inside the true gap may be missed.", "The remaining notes are on the crystal's structure and ground state.", "Learned potentials relaxed some other structures of this formula and put them higher, and DFT didn't calculate them, so one may still be lower."]}, "run_times": {"this_property": ["Our DFT code, r²SCAN single point (20 atoms, 32 k-points): 11 s on 4 vCPUs (Intel Xeon 6975P-C).", "Our DFT code, HSE06 single point with band energies (20 atoms, 3×3×3 k-mesh, bands at 1 k-point): 72 s on 16 vCPUs (AMD EPYC).", "Our DFT code, r²SCAN single point with band energies (20 atoms, 54 k-points, bands at 4 k-points): 6 s on 16 vCPUs (AMD EPYC).", "Our DFT code, r²SCAN DFPT Γ-point phonons, permittivity and Born charges with their ground state (20 atoms, 32 k-points, further k-points of its own for the field's response): 32 s on 16 vCPUs (AMD EPYC).", "pydefect, finite-size charge corrections, 35 runs: 2 to 3 s each on 4 vCPUs (AMD EPYC), summing to 83 s.", "Its runs, timed or not, include those on the perfect crystal, and the semilocal search for the defect's structures."]}}